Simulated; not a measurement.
{"formula": "Sm3OsO7", "space_group": "Cmcm", "property": "phonon spectrum", "method": {"name": "harmonic phonons by finite displacements in r²SCAN", "program": "Our DFT code for the forces and phonopy 4.13 for the interpolation, with our own scripts for the force constants and sums", "known_error": "In our tests of r²SCAN, 11 of 136 crystals with a measured structure had an imaginary mode, and in 7 crystals whose lowest mode was at 20i to 73i cm⁻¹, VASP's lay within 9 cm⁻¹ of it."}, "notes": ["The force constants are from frozen waves at 8 distinct wavevectors, on a superlattice that is at least 13 Å across.", "Its magnetic state has less symmetry than its space group, as has any distortion that comes with it, which can split modes, and where it makes two kinds of one named point, the softer is listed.", "The LO–TO splitting is from Born charges and ε∞ found by perturbation theory in our DFT code with PBEsol+U, on the crystal as relaxed in PBEsol+U, with a U of 2.5 eV on Os, so the longitudinal modes and the highest frequency are less sure than the rest.", "The zone's boundary is listed only where a wave doubles the cell.", "The dispersion's lines are in the reciprocal axes of the conventional cell, and run from Γ up to the wave that doubles the primitive cell. A point with * is interpolated, which is least sure for the lowest branches, and can make a real mode imaginary. At ζ = 0 the longitudinal modes have their shift for that direction. The moments make some equivalent directions unlike. Each line is only one of those, and its indices don't say which.", "A negative frequency is an imaginary one.", "Wavevectors q are in the reciprocal axes of the conventional cell.", "Our tests of these vibrations against measurement had no crystal with a partly filled 4f shell in the core.", "The values leave out spin–orbit coupling.", "The remaining notes are on the crystal's structure and ground state.", "Sm is calculated as trivalent, with its 4f electrons held in the core, so their moment and levels are left out. Its PAW file is pslibrary's, regenerated with an added f projector that was set by agreement with VASP.", "Sm's empty 4f level may really lie below the conduction band, and narrow the gap.", "With spin–orbit coupling a gap in r²SCAN is usually too narrow, so it needn't be nearer the real one than the gap without.", "The ground state's values with spin–orbit coupling are our DFT code's without it, plus the changes that VASP finds in r²SCAN, since our DFT code can't add it with our PAW files that hold 4f electrons in the core.", "The magnetic orders were compared without spin–orbit coupling, which is strong on Os, and can change which is lowest.", "r²SCAN can choose the wrong magnetic order, or give one to a crystal that really has none."], "caution": "Some of these results are doubtful; see the notes after them.", "structure": {"cell": {"a": 10.755, "b": 7.398, "c": 7.473}, "sites": [["Sm", "4a", 0, 0, 0], ["Sm", "8g", 0.2252, 0.3, 0.25], ["Os", "4b", 0, 0.5, 0], ["O", "4c", 0, 0.424, 0.25], ["O", "8g", 0.1321, 0.0251, 0.25], ["O", "16h", 0.126, 0.3114, 0.5367]], "relaxed_in": "r²SCAN", "starting_structure": "a measured one from the Crystallography Open Database"}, "values": {"has_imaginary_modes": true, "most_imaginary_frequency_cm-1": -45, "most_imaginary_at": "q = (1, 0, 0)", "highest_frequency_cm-1": 822, "optical_frequencies_at_gamma_cm-1": [-39, -32, 83, 85, 93, 101, 106, 116, 117, 125, 126, 132, 133, 135, 140, 155, 167, 173, 175, 191, 193, 195, 224, 226, 243, 246, 269, 292, 297, 309, 316, 323, 333, 341, 353, 353, 357, 360, 367, 374, 379, 380, 390, 394, 415, 433, 446, 466, 467, 488, 499, 512, 514, 514, 546, 572, 577, 605, 647, 653, 659, 713, 822], "frequencies_at_zone_boundary_cm-1": {"q = (1, 0, 0)": [-45, -26, 53, 85, 86, 89, 89, 90, 92, 96, 108, 108, 112, 115, 127, 139, 142, 142, 147, 156, 170, 173, 181, 195, 226, 232, 232, 248, 257, 260, 289, 290, 297, 299, 316, 317, 349, 358, 365, 366, 367, 375, 382, 391, 403, 405, 408, 422, 423, 444, 450, 480, 481, 518, 549, 565, 566, 566, 576, 591, 631, 652, 666, 680, 714, 821], "q = (1, 0, 1/2)": [-35, -35, 74, 74, 94, 94, 97, 97, 98, 98, 108, 108, 120, 120, 123, 123, 140, 140, 163, 163, 179, 179, 186, 186, 206, 206, 246, 246, 256, 256, 284, 284, 310, 310, 324, 324, 334, 334, 364, 364, 388, 388, 396, 396, 399, 399, 421, 421, 427, 427, 457, 457, 503, 503, 538, 538, 572, 572, 628, 628, 637, 637, 641, 641, 788, 788], "q = (0, 0, 1/2)": [-32, -32, 63, 63, 72, 72, 94, 94, 109, 109, 117, 117, 123, 123, 136, 136, 155, 155, 158, 158, 166, 166, 184, 184, 190, 190, 260, 260, 265, 265, 302, 302, 318, 318, 319, 319, 349, 349, 354, 354, 373, 373, 381, 381, 396, 396, 410, 410, 452, 452, 459, 459, 501, 501, 523, 523, 541, 541, 557, 557, 640, 640, 674, 674, 791, 791], "q = (1/2, 1/2, 0)": [-32, 33, 43, 50, 66, 68, 74, 101, 101, 108, 110, 117, 117, 120, 132, 134, 137, 142, 155, 158, 170, 177, 180, 206, 215, 225, 229, 246, 275, 277, 279, 298, 300, 314, 318, 331, 335, 354, 362, 376, 380, 381, 381, 386, 390, 391, 405, 409, 419, 450, 454, 466, 495, 511, 522, 540, 547, 582, 584, 585, 642, 649, 651, 688, 710, 822], "q = (1/2, 1/2, 1/2)": [32, 32, 40, 40, 87, 87, 95, 95, 97, 97, 110, 110, 123, 123, 141, 141, 151, 151, 164, 164, 178, 178, 180, 180, 197, 197, 264, 264, 267, 267, 285, 285, 304, 304, 322, 322, 331, 331, 378, 378, 380, 380, 390, 390, 398, 398, 404, 404, 426, 426, 475, 475, 490, 490, 531, 531, 554, 554, 605, 605, 645, 645, 658, 658, 787, 787]}, "dispersion_cm-1": {"(ζ, 0, 0)": {"ζ = 0": [-39, -32, 0, 0, 0, 83, 85, 93, 101, 105, 116, 117, 125, 126, 132, 133, 135, 140, 155, 173, 175, 186, 191, 193, 200, 224, 226, 243, 246, 269, 292, 308, 309, 323, 333, 339, 341, 353, 353, 357, 360, 373, 379, 380, 390, 394, 415, 433, 438, 446, 466, 467, 488, 512, 514, 514, 541, 546, 572, 605, 647, 653, 659, 667, 713, 822], "ζ = 1/2*": [-41, -30, 47, 49, 83, 86, 88, 89, 100, 100, 102, 115, 118, 121, 121, 132, 133, 139, 156, 167, 168, 185, 185, 195, 217, 228, 238, 240, 241, 282, 286, 296, 297, 319, 323, 327, 349, 353, 359, 362, 375, 375, 377, 383, 390, 390, 417, 430, 435, 441, 456, 473, 485, 515, 531, 542, 548, 554, 582, 594, 645, 650, 663, 673, 714, 822], "ζ = 1": [-45, -26, 53, 85, 86, 89, 89, 90, 92, 96, 108, 108, 112, 115, 127, 139, 142, 142, 147, 156, 170, 173, 181, 195, 226, 232, 232, 248, 257, 260, 289, 290, 297, 299, 316, 317, 349, 358, 365, 366, 367, 375, 382, 391, 403, 405, 408, 422, 423, 444, 450, 480, 481, 518, 549, 565, 566, 566, 576, 591, 631, 652, 666, 680, 714, 821]}, "(0, ζ, 0)": {"ζ = 0": [-39, 0, 0, 0, 55, 83, 85, 93, 101, 105, 116, 125, 126, 129, 132, 135, 140, 155, 167, 170, 173, 175, 191, 193, 195, 224, 228, 243, 246, 269, 297, 299, 309, 316, 323, 333, 341, 353, 357, 360, 367, 374, 379, 380, 390, 394, 394, 415, 440, 466, 467, 488, 499, 512, 514, 514, 514, 546, 577, 605, 647, 653, 659, 662, 713, 822], "ζ = 1/2*": [-28, 29, 35, 54, 59, 64, 92, 95, 98, 99, 111, 115, 116, 128, 129, 131, 148, 150, 158, 164, 166, 169, 186, 203, 212, 226, 233, 241, 264, 269, 276, 303, 315, 319, 319, 331, 341, 348, 356, 375, 380, 380, 386, 386, 388, 389, 404, 411, 423, 450, 453, 466, 490, 504, 529, 543, 562, 563, 578, 598, 638, 652, 662, 671, 713, 822], "ζ = 1": [-45, -26, 53, 85, 86, 89, 89, 90, 92, 96, 108, 108, 112, 115, 127, 139, 142, 142, 147, 156, 170, 173, 181, 195, 226, 232, 232, 248, 257, 260, 289, 290, 297, 299, 316, 317, 349, 358, 365, 366, 367, 375, 382, 391, 403, 405, 408, 422, 423, 444, 450, 480, 481, 518, 549, 565, 566, 566, 576, 591, 631, 652, 666, 680, 714, 821]}, "(0, 0, ζ)": {"ζ = 0": [-37, -32, 0, 0, 0, 83, 85, 93, 101, 106, 116, 117, 125, 126, 132, 133, 139, 140, 155, 167, 173, 175, 191, 193, 195, 224, 226, 243, 246, 292, 297, 309, 316, 321, 333, 335, 341, 353, 353, 357, 360, 367, 374, 379, 390, 394, 415, 433, 441, 446, 466, 467, 488, 499, 512, 514, 543, 546, 572, 577, 605, 653, 659, 713, 722, 822], "ζ = 1/4*": [-36, -31, 33, 38, 64, 88, 88, 91, 97, 110, 116, 119, 120, 130, 131, 131, 145, 153, 161, 163, 164, 171, 182, 190, 193, 213, 233, 249, 265, 283, 290, 307, 314, 321, 334, 335, 346, 350, 351, 358, 362, 368, 372, 379, 389, 402, 413, 424, 444, 446, 464, 465, 499, 503, 505, 525, 538, 548, 562, 567, 620, 654, 659, 693, 752, 816], "ζ = 1/2": [-32, -32, 63, 63, 72, 72, 94, 94, 109, 109, 117, 117, 123, 123, 136, 136, 155, 155, 158, 158, 166, 166, 184, 184, 190, 190, 260, 260, 265, 265, 302, 302, 318, 318, 319, 319, 349, 349, 354, 354, 373, 373, 381, 381, 396, 396, 410, 410, 452, 452, 459, 459, 501, 501, 523, 523, 541, 541, 557, 557, 640, 640, 674, 674, 791, 791]}}, "density_of_states": {"bin_width_cm-1": 50, "percent_of_modes": [3, 8, 14, 10, 5, 7, 9, 12, 7, 5, 5, 4, 4, 3, 1, 1, 1], "percent_imaginary": 1.4}, "mean_frequency_cm-1": null, "zero_point_energy_meV_per_atom": null, "vibrational_entropy_J_per_K_mol_atoms": null, "isochoric_heat_capacity_J_per_K_mol_atoms": null}, "ground_state": {"method": "r²SCAN", "program": "our DFT code", "energy_above_hull_meV_per_atom": 5, "magnetic_order_without_4f_moments": "antiferromagnetic"}, "notes_on_the_results": {"notes": ["There are imaginary modes at 6 of the 8 wavevectors that were calculated. The lowest calculated mode is 45i cm⁻¹ at the zone-boundary point q = (1, 0, 0). It has 93% of its kinetic energy on Sm, and moves the atoms mostly along b. Sm moves furthest. So the crystal would distort at 0 K, unless zero-point motion prevents it. Heat can make such a structure stable, which harmonic phonons can't show.", "The optical frequencies at Γ are without the shift of the longitudinal modes, which takes none above the highest.", "The sums over the modes don't count as values, since they need every mode to be real. With every imaginary mode, which is 1.4% of all, taken as a real one of the same size, the sums over the zone give a mean frequency of 317 cm⁻¹, a zero-point energy of 59.0 meV per atom, and at 298 K an entropy of 23.5 and a heat capacity of 19.9 J/(K·mol of atoms).", "The forces are those of its calculated antiferromagnetic order at 0 K.", "The remaining notes are on the crystal's structure and ground state.", "The crystal lies 5 meV per atom above another structure of this formula, in space group Pna2_1.", "The ground state's band edges weren't searched for again with spin–orbit coupling, so its gap with that may be too wide.", "Without a U, the gap in r²SCAN of a compound with moments on an open d shell can be several times too narrow."]}, "run_times": {"this_property": ["Our DFT code, r²SCAN single point, 176 runs (spin-polarised): from 62 s (44 atoms, 64 k-points) to 16 min (88 atoms, 32 k-points) on 16 vCPUs, summing to 11 h.", "Our DFT code, PBEsol+U single point, 2 runs (44 atoms, spin-polarised): 24 s (16 k-points) and 33 s (75 k-points) on 16 vCPUs.", "Our DFT code, PBEsol+U relaxation (44 atoms, 16 k-points, spin-polarised, 7 steps): 1.8 min on 16 vCPUs (AMD EPYC).", "Our DFT code, PBEsol+U single point with band energies, 2 runs (44 atoms, 75 k-points, spin-polarised): 52 s (bands at 26 k-points) and 78 s (bands at 55 k-points) on 16 vCPUs (AMD EPYC).", "Our DFT code, PBEsol+U DFPT permittivity and Born charges with their ground state (44 atoms, 48 k-points, 288-point k-mesh for the field's response in a reduced basis, spin-polarised): 18 min on 32 vCPUs (Intel Xeon).", "phonopy, phonon spectrum and thermal properties from given force constants (22 atoms): 21 s on 4 vCPUs (Intel Xeon).", "phonopy, phonon density of states from given force constants (22 atoms): 6 s on 4 vCPUs (Intel Xeon).", "phonopy, phonon dispersion from given force constants (22 atoms): 2 s on 4 vCPUs (Intel Xeon).", "Together these used 187 vCPU-hours."]}}